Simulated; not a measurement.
{"formula": "TlYV2O8", "space_group": "I-4m2", "property": "Bader charges", "method": {"name": "r²SCAN, with Bader's analysis of the density", "program": "our DFT code", "known_error": "In our tests on over 100 crystals, our DFT code's and VASP's mean charges of an element differed by 0.01 e in the median, and by about 0.3 e at most, in perchlorates, where our DFT code's match a calculation with all the electrons."}, "notes": ["Sites are numbered by element in the order of the structure's list, and are given only where an element's atoms differ by 0.05 e or more.", "A Bader charge is not an oxidation state: in a salt it's usually smaller, and in an alloy it also counts how the atoms share the space.", "Our own script averages the atoms' charges, and gives any maximum of the density on a bond between two like atoms of a non-metal or metalloid to those atoms.", "The values leave out spin–orbit coupling.", "The remaining notes are on the crystal's structure and ground state.", "In our tests on thirteen oxides of pentavalent V, the gap in r²SCAN was from 13% narrower than the measured one to 30% wider, and more often wider."], "values": {"mean_charges_e": {"Tl": 1.83, "Y": 2.31, "V": 2.27, "O": -1.08}, "charges_of_unlike_sites_e": {"O1": -1.11, "O2": -1.06}, "mean_basin_volumes_Å3": {"Tl": 14.4, "Y": 11.9, "V": 7.4, "O": 14.7}}, "structure": {"cell": {"a": 7.065, "c": 6.347}, "sites": [["Tl", "2a", 0, 0, 0], ["Y", "2c", 0, 0.5, 0.25], ["V", "2b", 0, 0, 0.5], ["V", "2d", 0, 0.5, 0.75], ["O", "8i", 0.1889, 0, 0.6676], ["O", "8i", 0.3143, 0, 0.0768]], "relaxed_in": "r²SCAN", "starting_structure": "a calculated one from the Alexandria database"}, "ground_state": {"method": "r²SCAN", "program": "our DFT code", "energy_above_hull_meV_per_atom": 32, "magnetic_order": "none"}, "run_times": {"this_property": ["Our DFT code, r²SCAN single point with Bader charges (12 atoms, 256 k-points): 24 s on 4 vCPUs (Intel Xeon)."]}}